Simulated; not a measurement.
{"formula": "Fr4RbBr5", "space_group": "Immm", "property": "electric field gradients and quadrupole couplings", "method": {"name": "r²SCAN+rVV10", "program": "dft", "known_error": "In our tests on 74 crystals, 83 quadrupole couplings of various elements lay typically 10% from the measured ones, and within 25% four times in five, though small ones can be far off."}, "notes": ["The gradients are for atoms at rest. Vzz is the tensor's principal value of largest size. A coupling is the size of eQVzz/h, for the isotope's tabulated quadrupole moment Q (Stone, IAEA, INDC(NDS)-0833, 2021). A site's number counts its element's sites in the structure's order.", "We haven't compared a gradient at Fr1 and Fr2 with measurement, so the known error doesn't cover it.", "The values leave out spin–orbit coupling.", "The remaining notes are on the crystal's structure and ground state.", "Nearly all the compounds of Fr from which the hull is built are copies of like elements' compounds, so a missing competing phase is likelier than usual.", "The gap of a halide in r²SCAN+rVV10 is typically 25 to 35% too narrow, by our tests.", "With spin–orbit coupling a gap in r²SCAN+rVV10 is usually too narrow, so it needn't be nearer the real one than the gap without."], "caution": "Some of these results are doubtful; see the notes after them.", "structure": {"cell": {"a": 5.102, "b": 7.28, "c": 25.835}, "sites": [["Fr", "4i", 0, 0, 0.1945], ["Fr", "4i", 0, 0, 0.3998], ["Rb", "2a", 0, 0, 0], ["Br", "2d", 0.5, 0, 0.5], ["Br", "4j", 0.5, 0, 0.0903], ["Br", "4j", 0.5, 0, 0.2965]], "relaxed_in": "r²SCAN+rVV10", "starting_structure": "a guess, made by putting other elements into another crystal's structure, with its cell estimated from like compounds, by learned potentials and a fit to DFT's volumes"}, "values": {"sites": {"Fr1": {"Vzz_1e21_V_per_m2": 3.16, "asymmetry": 0.12}, "Fr2": {"Vzz_1e21_V_per_m2": -2.23, "asymmetry": 0.94}, "Rb": {"Vzz_1e21_V_per_m2": -1.89, "asymmetry": 0.79, "isotope": "87Rb", "quadrupole_coupling_size_MHz": 6.09, "highest_NQR_line_MHz": 3.35}, "Br1": {"Vzz_1e21_V_per_m2": 2.55, "asymmetry": 0.48, "Vzz_axis": "along b (towards a neighbouring Rb)", "isotope": "79Br", "quadrupole_coupling_size_MHz": 19.0, "highest_NQR_line_MHz": 9.87}, "Br2": {"Vzz_1e21_V_per_m2": 1.09, "asymmetry": 0.87, "Vzz_axis": "along a", "isotope": "79Br", "quadrupole_coupling_size_MHz": 8.12, "highest_NQR_line_MHz": 4.54}, "Br3": {"Vzz_1e21_V_per_m2": 0.37, "asymmetry": 0.04, "Vzz_axis": "along c", "isotope": "79Br", "quadrupole_coupling_size_MHz": 2.79, "highest_NQR_line_MHz": 1.39}}}, "ground_state": {"method": "r²SCAN+rVV10", "program": "dft", "energy_above_hull_meV_per_atom": 51, "magnetic_order": "none"}, "notes_on_the_results": {"notes": ["By Löwdin's projections, Br1's p orbital along the axis of Vzz holds 1.93 electrons, and the two across it 1.93 each on average; Br2's p orbital along the axis of Vzz holds 1.93 electrons, and the two across it 1.93 each on average; Br3's p orbital along the axis of Vzz holds 1.93 electrons, and the two across it 1.93 each on average. These counts move charge from anions to cations, so they compare only between sites with like neighbours, and to about 0.03 electron. In our tests an imbalance of under 0.2 electron followed the gradient poorly.", "Where the asymmetry is near 1, Vzz's sign and axis say little."]}, "run_times": {"this_property": ["r²SCAN+rVV10 single point with electric field gradients (10 atoms, 80 k-points): 60 s on 4 vCPUs (Intel Xeon).", "r²SCAN+rVV10 single point (10 atoms, 80 k-points): 74 s on 4 vCPUs (Intel Xeon).", "Together these used 8.9 vCPU-minutes."]}}